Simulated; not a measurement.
{"material": "amorphous Si₇₁Al₂₉ oxynitride with 65% N", "family": "silicate glasses and oxynitrides", "design": {"base": "Si", "second": "Al", "second_percent": 29, "third": null, "third_percent": 0, "fourth": null, "fourth_percent": 0, "nitrogen": 65}, "nominal_atomic_percent": {"Al": 12.08, "N": 37.92, "O": 20.42, "Si": 29.58}, "method": "One cell of this glass, which learned potentials quenched from the melt and DFT then relaxed. One cell's values scatter about the glass's. Springs kept the hot anions from pairing. So fast a quench leaves more disorder than a real glass has, and the composition may really crystallise or unmix. VASP then calculated the cells in r²SCAN+rVV10 at one k-point, without spin. A cell counts as relaxed if no force is over 0.15 eV/Å. A learned potential proposes how the ions follow a strain or a field, and directions in which it slides are pinned. That can leave one cell's modulus a fifth too high. The moduli are Voigt's averages, an upper bound. Neighbours are counted within 1.32 times the cation's usual distance to its three nearest anions, and their means are over the cations. The mean bond length averages each kind of bond's median. The formation energy is from the elements' crystals and molecules, whose runs had their own cutoff and k-meshes, with no correction. The electrons' responses are plain r²SCAN's. The spectrum is of independent electrons on a finer mesh, with the empty bands raised by HSE06's shift. Tauc's line is fitted where α is 30,000 to 200,000 per cm, and no gap is given where it ends well below the cells' lowest transitions. The index is at 633 nm, from ε∞ in a finite field, with that spectrum's dispersion.", "check_against_measurements": {"summary": "Against measurements on dense films and bulk glasses of oxides and oxynitrides, this method's mean error, and its root-mean-square error in a change, were: density 1% low and 5% (45 cases); Young's modulus 18% low and 21% (29 cases); index 1% high and 3% (34 cases); dielectric constant κ 3% low and 37% (76 cases); Tauc gap 13% low and 23% (31 cases, and 1 with no value). Over amorphous materials of all sorts, they were 1% high and 2% for 50 bond lengths, and 1% high and 13% for 53 coordination numbers. No formation energy or thermal conductivity was compared.", "properties": {"density": {"bar": "met", "least_change_taken_as_resolved": "12%"}, "Young's modulus": {"bar": "missed, with an error in a change of 21% (23% among films), against a bar of 11% and 64% for predicting no change", "least_change_taken_as_resolved": "26%"}, "refractive index": {"bar": "missed, with an error in a change of 4.1% among films, against a bar of 3.5% and 19% for predicting no change", "least_change_taken_as_resolved": "7%"}, "dielectric constant κ": {"bar": "missed, with an error in a change of 37% (45% among films), against a bar of 15% and 90% for predicting no change", "least_change_taken_as_resolved": "57%"}, "Tauc gap": {"bar": "missed, with an error in a change of 23%, against a bar of 9% and 39% for predicting no change", "least_change_taken_as_resolved": "26%"}, "mean bond length": {"bar": "missed, with an error in a change of 2.7% among films, against a bar of 2% and 22% for predicting no change", "least_change_taken_as_resolved": "4%"}, "mean coordination number": {"bar": "missed, with an error in a change of 13% (15% among films), against a bar of 10% and 69% for predicting no change", "least_change_taken_as_resolved": "17%"}}}, "atoms_in_the_cell": {"Al": 13, "N": 39, "O": 21, "Si": 30}, "density_g_per_cm3": 2.943, "youngs_modulus_gpa": 188.182, "mean_coordination": 4.047, "mean_bond_length_angstrom": 1.761, "formation_energy_ev_per_atom": -1.723, "static_dielectric_constant": 8.085, "refractive_index": 1.878, "tauc_gap_ev": 5.302, "bulk_modulus_gpa": 113.713, "shear_modulus_gpa": 76.86, "electronic_dielectric_constant": 3.446, "hse06_gap_between_levels_at_gamma_ev": 4.645, "failures": [], "structure_from_the_learned_potential": {"cubic_cell_side_angstrom": 10.558, "positions_angstrom": {"Al": [[7.62, 1.568, 0.787], [10.263, 7.232, 2.102], [3.13, 9.636, 0.643], [3.181, 0.864, 6.172], [6.052, 4.322, 3.848], [8.684, 8.491, 4.378], [2.697, 7.216, 2.81], [1.123, 5.395, 7.575], [5.874, 9.913, 10.309], [0.347, 1.727, 4.512], [7.895, 9.787, 8.774], [1.786, 3.715, 6.034], [9.219, 7.573, 7.635]], "N": [[7.222, 3.351, 0.327], [5.155, 8.353, 5.941], [9.679, 7.27, 5.585], [8.608, 4.183, 6.073], [2.0, 0.35, 0.082], [6.662, 4.213, 8.126], [0.795, 0.351, 3.276], [6.298, 5.238, 2.319], [8.666, 0.914, 2.341], [6.349, 8.105, 0.243], [5.688, 5.536, 5.199], [4.432, 0.573, 0.078], [10.17, 10.088, 0.654], [1.141, 8.933, 8.944], [5.405, 6.91, 8.454], [0.115, 0.953, 8.776], [7.075, 7.64, 3.855], [2.817, 0.686, 7.993], [6.2, 1.091, 1.899], [3.025, 9.944, 4.97], [3.515, 1.25, 2.866], [2.095, 2.193, 5.09], [0.497, 7.379, 0.441], [3.936, 4.053, 3.784], [7.101, 2.754, 4.143], [8.344, 5.342, 3.997], [4.622, 1.894, 5.495], [8.573, 6.757, 1.54], [8.879, 3.049, 8.581], [4.602, 3.323, 1.329], [0.983, 3.569, 7.63], [7.746, 5.847, 9.644], [0.986, 6.886, 3.372], [7.699, 6.701, 6.975], [2.159, 6.284, 8.864], [8.863, 8.334, 9.504], [3.847, 7.06, 4.306], [3.69, 8.172, 10.238], [9.951, 1.649, 6.263]], "O": [[2.833, 9.102, 2.344], [0.815, 5.315, 5.74], [9.609, 8.787, 2.845], [5.157, 5.506, 10.548], [10.296, 6.262, 8.412], [7.409, 0.325, 10.056], [6.064, 9.539, 8.417], [1.895, 7.612, 5.9], [0.731, 10.02, 6.581], [6.692, 0.339, 4.54], [2.567, 2.788, 9.957], [3.484, 8.553, 7.626], [0.147, 2.29, 0.556], [0.603, 4.697, 10.454], [8.834, 9.595, 7.328], [9.126, 10.077, 4.899], [1.981, 3.647, 1.857], [3.286, 5.908, 1.823], [9.978, 3.043, 3.832], [3.166, 4.818, 6.257], [7.088, 1.874, 6.773]], "Si": [[5.699, 7.229, 4.775], [7.895, 7.261, 0.051], [1.366, 3.36, 0.387], [6.765, 5.911, 8.165], [7.781, 3.29, 7.26], [3.579, 2.368, 4.211], [3.427, 4.34, 2.107], [7.827, 4.106, 9.502], [2.581, 7.911, 8.91], [9.741, 10.535, 6.293], [8.485, 5.887, 5.683], [0.407, 0.826, 10.464], [8.66, 3.691, 4.434], [3.364, 8.362, 5.549], [7.245, 1.128, 3.212], [1.27, 10.425, 8.072], [2.459, 10.433, 3.408], [7.543, 6.294, 2.787], [10.45, 8.739, 10.178], [0.729, 6.826, 5.029], [4.642, 1.591, 1.563], [0.755, 6.177, 9.844], [6.276, 1.674, 5.398], [5.085, 7.094, 10.165], [3.045, 1.232, 9.637], [9.971, 10.358, 2.378], [4.013, 5.368, 5.023], [5.187, 8.348, 7.612], [10.327, 2.421, 7.815], [5.924, 4.365, 0.913]]}}, "structure_relaxed_by_dft": {"cubic_cell_side_angstrom": 10.541, "positions_angstrom": {"Al": [[7.636, 1.572, 0.786], [10.251, 7.206, 2.098], [3.126, 9.619, 0.637], [3.177, 0.87, 6.17], [6.0, 4.304, 3.847], [8.661, 8.479, 4.371], [2.698, 7.217, 2.812], [1.136, 5.4, 7.548], [5.892, 9.92, 10.333], [0.339, 1.715, 4.499], [7.886, 9.782, 8.758], [1.767, 3.705, 6.02], [9.194, 7.559, 7.617]], "N": [[7.233, 3.354, 0.346], [5.165, 8.359, 5.936], [9.658, 7.271, 5.581], [8.56, 4.164, 6.049], [1.998, 0.354, 0.083], [6.646, 4.194, 8.119], [0.798, 0.342, 3.272], [6.296, 5.218, 2.33], [8.65, 0.894, 2.338], [6.34, 8.103, 0.252], [5.675, 5.523, 5.198], [4.432, 0.572, 0.071], [10.156, 10.062, 0.653], [1.138, 8.914, 8.925], [5.395, 6.908, 8.442], [0.117, 0.948, 8.76], [7.063, 7.626, 3.846], [2.815, 0.686, 7.982], [6.191, 1.073, 1.879], [3.021, 9.933, 4.974], [3.507, 1.249, 2.86], [2.087, 2.189, 5.079], [0.499, 7.362, 0.438], [3.935, 4.054, 3.776], [7.078, 2.745, 4.126], [8.381, 5.347, 3.978], [4.612, 1.902, 5.488], [8.562, 6.741, 1.528], [8.863, 3.038, 8.563], [4.597, 3.316, 1.329], [0.978, 3.573, 7.622], [7.73, 5.839, 9.615], [0.99, 6.875, 3.368], [7.675, 6.681, 6.95], [2.161, 6.266, 8.846], [8.84, 8.318, 9.478], [3.839, 7.058, 4.324], [3.68, 8.162, 10.211], [9.937, 1.649, 6.252]], "O": [[2.834, 9.086, 2.34], [0.797, 5.301, 5.715], [9.599, 8.761, 2.841], [5.164, 5.504, 10.541], [10.288, 6.267, 8.383], [7.42, 0.344, 10.036], [6.059, 9.54, 8.415], [1.885, 7.589, 5.91], [0.73, 10.003, 6.563], [6.66, 0.325, 4.527], [2.559, 2.788, 9.948], [3.473, 8.529, 7.592], [0.136, 2.279, 0.563], [0.586, 4.686, 10.436], [8.82, 9.58, 7.313], [9.105, 10.067, 4.883], [1.97, 3.652, 1.858], [3.285, 5.913, 1.82], [9.958, 3.028, 3.815], [3.142, 4.815, 6.252], [7.077, 1.848, 6.759]], "Si": [[5.698, 7.222, 4.781], [7.878, 7.247, 0.049], [1.351, 3.355, 0.39], [6.741, 5.894, 8.144], [7.762, 3.27, 7.248], [3.568, 2.369, 4.201], [3.423, 4.34, 2.096], [7.818, 4.097, 9.489], [2.572, 7.891, 8.892], [9.724, 10.521, 6.279], [8.482, 5.87, 5.671], [0.404, 0.818, 10.447], [8.64, 3.687, 4.408], [3.356, 8.36, 5.582], [7.226, 1.106, 3.197], [1.271, 10.403, 8.056], [2.462, 10.412, 3.411], [7.539, 6.278, 2.78], [10.426, 8.716, 10.155], [0.719, 6.819, 5.022], [4.632, 1.588, 1.557], [0.755, 6.162, 9.825], [6.26, 1.669, 5.385], [5.074, 7.091, 10.153], [3.047, 1.232, 9.625], [9.96, 10.332, 2.375], [3.998, 5.371, 5.026], [5.195, 8.349, 7.602], [10.315, 2.421, 7.804], [5.924, 4.356, 0.92]]}}, "run_times": ["melt and quench on the learned potential PET-MAD-S 1.6 (with VASP's single points, to correct its pressure), 6 runs (98 to 103 atoms): 4,408 to 7,972 s each on 4 vCPUs (AMD EPYC, Intel Xeon).", "r²SCAN+rVV10 relaxation in VASP, 6 runs (98 to 103 atoms): 160 to 471 s each on 16 vCPUs (AMD EPYC, Intel Xeon).", "r²SCAN response to a field in VASP, 4 runs (98 to 103 atoms): 482 to 956 s each on 16 vCPUs (AMD EPYC, Intel Xeon).", "r²SCAN+rVV10 force constants in VASP, 4 runs (98 to 103 atoms): 422 to 662 s each on 16 vCPUs (AMD EPYC, Intel Xeon).", "r²SCAN+rVV10 elastic constants in VASP, 6 runs (98 to 103 atoms): 529 to 853 s each on 16 vCPUs (AMD EPYC, Intel Xeon).", "HSE06 levels in VASP, 4 runs (98 to 103 atoms): 84 to 250 s each on 16 vCPUs (AMD EPYC, Intel Xeon).", "r²SCAN optical spectrum in VASP, 4 runs (98 to 103 atoms): 417 to 597 s each on 16 vCPUs (AMD EPYC, Intel Xeon)."]}